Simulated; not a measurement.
{"formula": "Ba2MnTiS6", "space_group": "R-3m", "property": "orbital make-up of the electronic states", "method": {"name": "r²SCAN, with Löwdin's projections of the states", "program": "our DFT code", "known_error": "In our tests on 61 crystals, our DFT code and VASP agreed within 0.05 eV on a centre and 1 point on a share nine times in ten, but another choice of orbitals often changes a share by 10 to 60% of itself, and typically moves a centre by 0.1 eV, or by 0.3 for an early metal's d and 0.7 for a metal's p."}, "notes": ["Our DFT code projects the states on free atoms' orbitals, made orthogonal by Löwdin's method, and our own script averages over energy, so counts and shares are approximate.", "A shell's centre is the mean energy of the middle 80% of its filled states, over all its element's atoms, and its marks are the means around their 10% and 90% points. Its count includes its share of the bonds, so a formally empty shell has one too.", "Energies are from the valence-band top, and states are counted down to −12 eV, or −17 for Ba 5p, Ti 3d and S 3p. A shell may have gaps between its marks, so its centre is a mean and needn't be a level. Weight in a distant band can pull a mark far out, and the centre too.", "The shares of the highest filled and the lowest empty state are means over any states that are degenerate with them. Those within 0.3 eV can differ, since a flatter band nearby can outweigh that state.", "The rest of the states lies in shells that aren't named, such as most elements' outer s, or in no orbital, as between the atoms. Most metals' empty p shells aren't projected on, so their neighbours' counts and shares take in part of that weight.", "The empty d shell of Ba is projected on for the shares, and not for the counts.", "The d shell of Ba is wide enough to take in part of the neighbours' states, so its weight in the filled states can be too high.", "These states are calculated without spin–orbit coupling, which would split Ba 5p.", "The remaining notes are on the crystal's structure and ground state.", "r²SCAN can choose the wrong magnetic order, or give one to a crystal that really has none."], "caution": "The crystal's structure or ground state is in some doubt; see the notes after the results.", "values": {"filled_shells": {"Ba 5p": {"electrons_per_atom": 6.0, "centre_eV": -12.73, "lower_mark_eV": -13.5, "upper_mark_eV": -12.0}, "Mn 3d": {"electrons_per_atom": 5.3, "centre_eV": -3.75, "lower_mark_eV": -4.8, "upper_mark_eV": -1.7}, "Ti 3d": {"electrons_per_atom": 2.7, "centre_eV": null, "lower_mark_eV": null, "upper_mark_eV": -1.5}, "S 3p": {"electrons_per_atom": 4.9, "centre_eV": -2.7, "lower_mark_eV": -4.7, "upper_mark_eV": -0.8}}, "shares_within_0.3_eV_of_the_valence_band_top_percent": {"S 3p": 95, "Ba 5d": 2, "Ti 3d": 1, "the rest": 1}, "shares_within_0.3_eV_of_the_conduction_band_bottom_percent": {"S 3p": 54, "Mn 3d": 27, "Ti 3d": 11, "Ba 5d": 2, "the rest": 7}, "shares_of_the_highest_filled_state_percent": {"S 3p": 99, "the rest": 1}, "shares_of_the_lowest_empty_state_percent": {"S 3p": 33, "Mn 3d": 33, "Ti 3d": 24, "Ba 5d": 4, "the rest": 6}}, "structure": {"cell": {"a": 6.772, "c": 33.907}, "sites": [["Ba", "6c", 0, 0, 0.1223], ["Ba", "6c", 0, 0, 0.2955], ["Mn", "3a", 0, 0, 0], ["Mn", "3b", 0, 0, 0.5], ["Ti", "6c", 0, 0, 0.4142], ["S", "18h", 0.1602, 0.8398, 0.4586], ["S", "18h", 0.1633, 0.8367, 0.0406]], "relaxed_in": "r²SCAN", "starting_structure": "a calculated one from the Alexandria database"}, "ground_state": {"method": "r²SCAN", "program": "our DFT code", "energy_above_hull_meV_per_atom": 55, "magnetic_order": "antiferromagnetic"}, "notes_on_the_results": {"notes": ["Part of Ti 3d lies far down, among the s bands, which pull its lower mark down to −8.3 eV, and can pull its centre too, which comes out at −3.31 eV, so neither is given as a value.", "The highest energy at which Ba 5p holds most of the states is −12.60 eV, with no empty range between that and the next filled states.", "The remaining notes are on the crystal's structure and ground state.", "Calculated moments can open a gap as narrow as this crystal's in one that is really a metal, as r²SCAN's do in TaSe₂, though a real gap may also be wider."]}, "run_times": {"this_property": ["Our DFT code, r²SCAN single point with density of states, 2 runs (40 atoms, 96 k-points, 200-point k-mesh for the density of states, spin-polarised): 6.2 to 7.8 min each on 16 vCPUs (AMD EPYC).", "Of these, the runs added for the analysis of the shells (methods run: r²SCAN) used 2.1 vCPU-hours.", "Of these, the runs added for the analysis of the band edges (methods run: r²SCAN) used 1.7 vCPU-hours.", "A calculation may also rest on runs that weren't added for it."]}}